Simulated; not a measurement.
{"formula": "Na2CrO4", "space_group": "Cmcm", "property": "Seebeck coefficient against doping and temperature", "of": {"carriers": "electrons"}, "method": {"name": "Boltzmann equation at a constant relaxation time, on r²SCAN's bands with spin–orbit coupling", "program": "The DFT code and BoltzTraP2 26.3.1", "known_error": "In our only tests with gaps over 1 eV in r²SCAN, on three oxides and TiCoSb, whose gaps reach 2.2 eV, it fell short of all 14 measured coefficients, typically by a third."}, "notes": ["BoltzTraP2 interpolated the bands from 88 k-points that symmetry leaves distinct, and misses further points near the edges by about 2 meV.", "Each mass is that of one parabolic band with as many electrons and the same conductivity or Seebeck coefficient.", "The values without an axis are for grains of all orientations side by side.", "While one sign of carrier conducts, the coefficient depends on how the relaxation time changes with energy, and not on its length. The second set of values has scattering in proportion to the density of states, which in doped crystals missed measurements by more, nearly always falling short, and sometimes had the wrong sign.", "Doping only moves the Fermi level in the static crystal's bands, which is crude at 10²¹ per cm³. Phonon drag and polarons are left out, and whether the crystal can be so doped or so heated isn't calculated.", "The remaining notes are on the crystal's structure and ground state.", "In a chromate or an alkali metal's vanadate, the gap in r²SCAN can be too wide, as four were by 15 to 23% in our tests."], "caution": "Some of these results are doubtful; see the notes after them.", "values": {"net_doping_per_cm3": [1e+18, 1e+19, 1e+20, 1e+21], "seebeck_coefficient_microvolt_per_K": {"300 K": [-732, -534, -337, -153], "600 K": [-810, -612, -414, -219], "900 K": [-848, -649, -451, -254]}, "seebeck_coefficient_with_scattering_by_density_of_states_microvolt_per_K": {"300 K": [-673, -475, -279, -101], "600 K": [-758, -559, -361, -168], "900 K": [-807, -608, -410, -214]}, "seebeck_coefficient_by_axis_microvolt_per_K": {"a": {"300 K": [-739, -541, -344, -157], "600 K": [-809, -610, -412, -216], "900 K": [-847, -648, -450, -252]}, "b": {"300 K": [-716, -517, -320, -134], "600 K": [-797, -599, -401, -207], "900 K": [-836, -638, -439, -242]}, "c": {"300 K": [-736, -538, -342, -159], "600 K": [-817, -619, -421, -226], "900 K": [-854, -655, -457, -259]}}, "conductivity_over_relaxation_time_1e18_per_ohm_m_s": {"300 K": [0.0064, 0.064, 0.63, 5.8], "600 K": [0.0044, 0.044, 0.44, 4.1], "900 K": [0.0031, 0.031, 0.31, 2.9]}, "conductivity_over_relaxation_time_by_axis_1e18_per_ohm_m_s": {"a": {"300 K": [0.0057, 0.057, 0.56, 5.3], "600 K": [0.004, 0.04, 0.4, 3.7], "900 K": [0.0028, 0.028, 0.27, 2.6]}, "b": {"300 K": [0.005, 0.05, 0.49, 4.1], "600 K": [0.003, 0.03, 0.3, 2.7], "900 K": [0.002, 0.02, 0.2, 1.8]}, "c": {"300 K": [0.0085, 0.085, 0.85, 7.9], "600 K": [0.0062, 0.062, 0.62, 5.8], "900 K": [0.0045, 0.045, 0.44, 4.2]}}, "fermi_level_above_the_conduction_band_bottom_eV": {"300 K": [-0.16, -0.1, -0.04, 0.04], "600 K": [-0.38, -0.26, -0.14, -0.01], "900 K": [-0.63, -0.45, -0.27, -0.08]}, "conductivity_mass_in_electron_masses": {"300 K": [4.4, 4.4, 4.5, 4.9], "600 K": [6.4, 6.4, 6.4, 6.9], "900 K": [9.2, 9.2, 9.2, 9.8]}, "seebeck_mass_in_electron_masses": {"300 K": [6.3, 6.3, 6.3, 6.3], "600 K": [5.8, 5.8, 5.8, 5.6], "900 K": [5.2, 5.2, 5.2, 5.0]}, "highest_power_factor_over_relaxation_time_1e10_W_per_m_K2_s": {"300 K": 13, "600 K": 19, "900 K": 18}, "doping_at_that_power_factor_per_cm3": {"300 K": 9e+20, "600 K": 1e+21, "900 K": 1e+21}, "seebeck_coefficient_at_that_power_factor_microvolt_per_K": {"300 K": -158, "600 K": -219, "900 K": -254}, "gap_of_these_bands_eV": 3.12}, "structure": {"cell": {"a": 5.839, "b": 9.152, "c": 7.085}, "sites": [["Na", "4a", 0, 0, 0], ["Na", "4c", 0, 0.3139, 0.25], ["Cr", "4c", 0, 0.6458, 0.25], ["O", "8f", 0, 0.2506, 0.5629], ["O", "8g", 0.2297, 0.5405, 0.25]], "relaxed_in": "r²SCAN", "starting_structure": "a measured one from the Crystallography Open Database"}, "ground_state": {"method": "r²SCAN", "program": "dft", "energy_above_hull_meV_per_atom": 0, "magnetic_order": "none"}, "notes_on_the_results": {"notes": ["The bands have a gap of 3.12 eV, against a gap of 3.12 eV without spin–orbit coupling.", "Within 0.3 eV of their bottom, the conduction bands have minima at the zone-boundary point k = (0, 1, 0) (one valley), at Γ (one valley), at a point near k = (0, 0.64, 0) (2 valleys, 0.09 eV higher), at the zone-boundary point k = (0, 0, 0.5) (one valley, 0.13 eV higher) and further off at other points. Here k is in the reciprocal axes of the conventional cell. Valleys with a barrier of under 15 meV between them count as one.", "The highest power factor is sought among the dopings of 10¹⁷ to 10²¹ per cm³ that give the coefficient the carriers' own sign, and leave the Fermi level within 0.5 eV of the gap. At 600 and 900 K it is still rising at one of those limits."]}, "run_times": {"this_property": ["r²SCAN+SOC single point with band energies, 2 runs (14 atoms, 48 k-points): 7 s (bands at 42 k-points) and 12 s (bands at 78 k-points) on 16 vCPUs (AMD EPYC).", "BoltzTraP2, band interpolation and Boltzmann transport (14 atoms, 12 bands, 88 irreducible k-points): 5 s on 4 vCPUs (AMD EPYC).", "BoltzTraP2, band interpolation and search for valleys (14 atoms, 12 bands, 88 irreducible k-points): 2 s on 4 vCPUs (AMD EPYC).", "Together these used 5.5 vCPU-minutes."]}}